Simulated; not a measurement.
{"formula": "Ni2RhCu", "space_group": "P4/mmm", "property": "plasma frequency and Fermi velocity", "method": {"name": "r²SCAN", "program": "The DFT code and BoltzTraP2 26.3.1", "known_error": "In our tests on 28 metals, its plasma frequencies missed the measured ones by 13% in the median and were mostly too high, most of all in the magnets Fe and FeSn, at 1.7 and 2.6 times the measured."}, "notes": ["BoltzTraP2 interpolated the bands from 385 irreducible k-points. The sums over the Fermi surface are at 300 K, without spin–orbit coupling. The plasma frequency is Drude's, unscreened. All electrons are taken to have one mean free path λ, which isn't calculated. Correlations that make electrons heavier are left out.", "These are the figures of the magnetic order that is given, and can change much with that order.", "The remaining notes are on the crystal's structure and ground state.", "r²SCAN can give a metal moments that are too large, or that the real one lacks, and can choose the wrong order."], "caution": "The crystal's structure or ground state is in some doubt; see the notes after the results.", "values": {"plasma_frequency_eV": 6.23, "rms_fermi_velocity_1e5_m_per_s": 5.38, "resistivity_times_mean_free_path_1e-16_ohm_m2": 7.68, "lowest_plasma_frequency_eV": 5.76, "highest_plasma_frequency_eV": 6.45, "resistivity_times_mean_free_path_along_best_axis_1e-16_ohm_m2": 6.87, "resistivity_times_mean_free_path_along_worst_axis_1e-16_ohm_m2": 10.1, "spin_polarisation_of_current_percent": 33}, "structure": {"cell": {"a": 2.599, "c": 6.926}, "sites": [["Ni", "2g", 0, 0, 0.2579], ["Rh", "1c", 0.5, 0.5, 0], ["Cu", "1d", 0.5, 0.5, 0.5]], "relaxed_in": "r²SCAN", "starting_structure": "a calculated one from the Alexandria database"}, "ground_state": {"method": "r²SCAN", "program": "dft", "energy_above_hull_meV_per_atom": 41, "magnetic_order": "ferromagnetic", "kind_of_order_is_decided_in_this_method": false}, "notes_on_the_results": {"notes": ["The plasma frequency is 6.45 eV in the ab plane and 5.76 along c, with a root mean square of 6.23.", "The resistivity times λ is 6.87 × 10⁻¹⁶ Ω m² in the ab plane and 10.1 along c, with a harmonic mean of 7.68.", "The mean plasma frequency is 5.09 eV for the majority spin and 3.59 eV for the minority spin, which add in squares. In these sums the two spins have 0.19 and 0.41 states per eV and atom, with root-mean-square velocities of 7.88 and 3.74 × 10⁵ m/s. With one relaxation time, the current's spin polarisation is 33%, in favour of the majority spin.", "The remaining notes are on the crystal's structure and ground state.", "The magnetic order is undecided, since the lowest states are too close to rank with confidence.", "The ground state leaves out spin–orbit coupling, which is strong on Rh, and can change or remove the moments, and with them the order and any gap."]}, "run_times": {"this_property": ["r²SCAN single point with band energies, 3 runs (4 atoms, 4,704 k-points, spin-polarised): from 7 s (bands at 164 k-points) to 14 s (bands at 385 k-points) on 16 vCPUs (AMD EPYC), summing to 30 s.", "BoltzTraP2, band interpolation and Boltzmann transport, 2 runs (4 atoms, 14 bands): 29 s (385 irreducible k-points) and 32 s (164 irreducible k-points) on 4 vCPUs (Intel Xeon).", "Together these used 12 vCPU-minutes."]}}